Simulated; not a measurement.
{"material": "amorphous In₀.₇La₀.₃O₁.₅ on 4H-SiC", "family": "amorphous insulators on GaN and silicon carbide", "design": {"channel": "4H-SiC", "host": "In", "guest": "La", "share": 0.3, "nitrogen": 0}, "what": "one periodic stack of amorphous In₀.₇La₀.₃O₁.₅ and 4H-SiC(0001), with two interfaces", "formula": "In28La12C120H24O72Si120", "method": "Quenched from the melt with the learned potential PET-MAD, and partly relaxed in r²SCAN with the channel's inner planes held. The barriers use this stack's line-up, HSE06 edges for the channel, and dielectric-dependent PBE0 edges for the vibrating glass. The channel is two mirrored halves, whose backs are capped with hydrogen and face each other across a gap.", "check_against_measurements": {"summary": "Barriers for holes were compared with 18 photoemission values from three groups, mostly of simple oxides on GaN. A change of insulator within one group's values was 0.63 eV off, against 1.03 eV for predicting no change, but among the metal oxides alone it was hardly better than predicting no change. Barriers for electrons failed the same check (1.6 eV off, no better than no change), and oxynitrides, the interface's own dipole and the other properties are unchecked.", "properties": {"barrier for holes": {"bar": "missed, with an error in a change of 0.63 eV, where 0.5 was allowed and predicting no change gives 1.03", "least_change_taken_as_resolved": "0.65 eV"}}, "failed": {"barrier for electrons": "an error in a change of 1.63 eV, against a bar of 0.50 and 1.60 for predicting no change"}}, "known_limit": "Against 12 measured cases on GaN and SiC, ten of this method's conduction edges were within about 0.8 eV, as often high as low. MgO's was about 3 eV too low, and that of an oxide of Al and Ti 1.5 eV too high. So a change in the barrier for electrons between insulators was no better than predicting none.", "caveats": ["By our own rule, a cell is partly crystallised if its cations' strongest Bragg peak is over half a perfect crystal's. Glassy ones have 0.15 to 0.4 of it, and some lie between.", "The hybrid's gaps of these glasses can miss those of real films by about 2 eV either way. Silica's is 9.9 eV against a measured 8.9 (Afanas'ev and Stesmans, 2000), and MgO's barriers on GaN are 2.3 eV for holes and 0.1 for electrons, against a measured 1.2 and 2.8 (Supardan and colleagues, 2019)."], "quench_ps": 13.8, "partly_crystallised": false, "strongest_bragg_peak_of_the_cations": 0.314, "barriers_ev": {"electrons": -2.005, "holes": 2.191}, "r2scan_gap_at_one_k_point_ev": 1.104, "largest_force_left_ev_angstrom": 0.279, "structure_from_learned_potential": {"lattice_angstrom": [[9.228, 5.328, 0.0], [-9.228, 5.328, 0.0], [0.0, 0.0, 45.263]], "sites_fractional": [["Si", 0.0005, 0.5005, 0.6047], ["Si", 0.1661, 0.833, 0.6041], ["Si", 0.9974, 0.9986, 0.6061], ["Si", 0.1687, 0.3382, 0.6057], ["Si", 0.3315, 0.6698, 0.6049], ["Si", 0.3328, 0.1701, 0.6057], ["Si", 0.4973, 0.5008, 0.6057], ["Si", 0.6645, 0.8328, 0.6074], ["Si", 0.499, 0.0008, 0.607], ["Si", 0.6639, 0.3345, 0.6045], ["Si", 0.8349, 0.666, 0.6056], ["Si", 0.833, 0.1661, 0.6053], ["C", 0.1647, 0.6665, 0.5906], ["C", 0.3336, 0.0023, 0.592], ["C", 0.1649, 0.1675, 0.5922], ["C", 0.3336, 0.5031, 0.5912], ["C", 0.501, 0.8359, 0.5922], ["C", 0.4985, 0.335, 0.5913], ["C", 0.6669, 0.6675, 0.5927], ["C", 0.8308, 0.9986, 0.5921], ["C", 0.6659, 0.1672, 0.5921], ["C", 0.8328, 0.4995, 0.5913], ["C", 0.9993, 0.8338, 0.5913], ["C", 0.9995, 0.3333, 0.5916], ["Si", 0.1662, 0.6664, 0.5494], ["Si", 0.3337, 0.0006, 0.5501], ["Si", 0.1662, 0.1666, 0.5503], ["Si", 0.3334, 0.5005, 0.5499], ["Si", 0.5007, 0.8341, 0.5503], ["Si", 0.4995, 0.3336, 0.5498], ["Si", 0.6666, 0.6671, 0.5505], ["Si", 0.8326, 0.9994, 0.5503], ["Si", 0.6663, 0.1664, 0.5501], ["Si", 0.8332, 0.5, 0.5497], ["Si", 0.9997, 0.8335, 0.5499], ["Si", 0.9999, 0.3332, 0.5499], ["C", 0.1667, 0.5, 0.536], ["C", 0.3333, 0.8333, 0.536], ["C", 0.1667, 1.0, 0.536], ["C", 0.3333, 0.3333, 0.536], ["C", 0.5, 0.6667, 0.536], ["C", 0.5, 0.1667, 0.536], ["C", 0.6667, 0.5, 0.536], ["C", 0.8333, 0.8333, 0.536], ["C", 0.6667, 1.0, 0.536], ["C", 0.8333, 0.3333, 0.536], ["C", 0.0, 0.6667, 0.536], ["C", 0.0, 0.1667, 0.536], ["Si", 0.1667, 0.5, 0.4942], ["Si", 0.3333, 0.8333, 0.4942], ["Si", 0.1667, 1.0, 0.4942], ["Si", 0.3333, 0.3333, 0.4942], ["Si", 0.5, 0.6667, 0.4942], ["Si", 0.5, 0.1667, 0.4942], ["Si", 0.6667, 0.5, 0.4942], ["Si", 0.8333, 0.8333, 0.4942], ["Si", 0.6667, 1.0, 0.4942], ["Si", 0.8333, 0.3333, 0.4942], ["Si", 0.0, 0.6667, 0.4942], ["Si", 0.0, 0.1667, 0.4942], ["C", 0.1667, 0.6667, 0.4803], ["C", 0.3333, 0.0, 0.4803], ["C", 0.1667, 0.1667, 0.4803], ["C", 0.3333, 0.5, 0.4803], ["C", 0.5, 0.8333, 0.4803], ["C", 0.5, 0.3333, 0.4803], ["C", 0.6667, 0.6667, 0.4803], ["C", 0.8333, 0.0, 0.4803], ["C", 0.6667, 0.1667, 0.4803], ["C", 0.8333, 0.5, 0.4803], ["C", 0.0, 0.8333, 0.4803], ["C", 0.0, 0.3333, 0.4803], ["Si", 0.1667, 0.6667, 0.4386], ["Si", 0.3333, 0.0, 0.4386], ["Si", 0.1667, 0.1667, 0.4386], ["Si", 0.3333, 0.5, 0.4386], ["Si", 0.5, 0.8333, 0.4386], ["Si", 0.5, 0.3333, 0.4386], ["Si", 0.6667, 0.6667, 0.4386], ["Si", 0.8333, 0.0, 0.4386], ["Si", 0.6667, 0.1667, 0.4386], ["Si", 0.8333, 0.5, 0.4386], ["Si", 0.0, 0.8333, 0.4386], ["Si", 0.0, 0.3333, 0.4386], ["C", 1.0, 0.5, 0.4248], ["C", 0.1667, 0.8333, 0.4248], ["C", 0.0, 0.0, 0.4248], ["C", 0.1667, 0.3333, 0.4248], ["C", 0.3333, 0.6667, 0.4248], ["C", 0.3333, 0.1667, 0.4248], ["C", 0.5, 0.5, 0.4248], ["C", 0.6667, 0.8333, 0.4248], ["C", 0.5, 1.0, 0.4248], ["C", 0.6667, 0.3333, 0.4248], ["C", 0.8333, 0.6667, 0.4248], ["C", 0.8333, 0.1667, 0.4248], ["Si", 1.0, 0.5, 0.3829], ["Si", 0.1667, 0.8333, 0.3829], ["Si", 0.0, 0.0, 0.3829], ["Si", 0.1667, 0.3333, 0.3829], ["Si", 0.3333, 0.6667, 0.3829], ["Si", 0.3333, 0.1667, 0.3829], ["Si", 0.5, 0.5, 0.3829], ["Si", 0.6667, 0.8333, 0.3829], ["Si", 0.5, 1.0, 0.3829], ["Si", 0.6667, 0.3333, 0.3829], ["Si", 0.8333, 0.6667, 0.3829], ["Si", 0.8333, 0.1667, 0.3829], ["C", 0.1667, 0.6667, 0.369], ["C", 0.3333, 0.0, 0.369], ["C", 0.1667, 0.1667, 0.369], ["C", 0.3333, 0.5, 0.369], ["C", 0.5, 0.8333, 0.369], ["C", 0.5, 0.3333, 0.369], ["C", 0.6667, 0.6667, 0.369], ["C", 0.8333, 0.0, 0.369], ["C", 0.6667, 0.1667, 0.369], ["C", 0.8333, 0.5, 0.369], ["C", 0.0, 0.8333, 0.369], ["C", 0.0, 0.3333, 0.369], ["H", 0.1667, 0.6667, 0.3454], ["H", 0.3333, 0.0, 0.3454], ["H", 0.1667, 0.1667, 0.3454], ["H", 0.3333, 0.5, 0.3454], ["H", 0.5, 0.8333, 0.3454], ["H", 0.5, 0.3333, 0.3454], ["H", 0.6667, 0.6667, 0.3454], ["H", 0.8333, 0.0, 0.3454], ["H", 0.6667, 0.1667, 0.3454], ["H", 0.8333, 0.5, 0.3454], ["H", 0.0, 0.8333, 0.3454], ["H", 0.0, 0.3333, 0.3454], ["Si", 0.998, 0.5053, 0.9994], ["Si", 0.1696, 0.8338, 0.0003], ["Si", 0.9979, 0.9987, 0.9994], ["Si", 0.1608, 0.3321, 0.0005], ["Si", 0.3291, 0.6674, 0.001], ["Si", 0.3338, 0.167, 0.9995], ["Si", 0.491, 0.4988, 1.0], ["Si", 0.6631, 0.8309, 0.9995], ["Si", 0.4996, 0.9994, 0.9989], ["Si", 0.6649, 0.3337, 0.9981], ["Si", 0.8216, 0.6615, 0.0008], ["Si", 0.8325, 0.1675, 0.9984], ["C", 0.1646, 0.6677, 0.0148], ["C", 0.3348, 0.0016, 0.0136], ["C", 0.1654, 0.1657, 0.0133], ["C", 0.3267, 0.4991, 0.0144], ["C", 0.4983, 0.8341, 0.0136], ["C", 0.4987, 0.334, 0.013], ["C", 0.6588, 0.665, 0.0146], ["C", 0.8315, 0.9998, 0.0129], ["C", 0.6651, 0.1666, 0.0126], ["C", 0.8286, 0.4982, 0.0138], ["C", 0.9974, 0.8307, 0.0128], ["C", 0.9958, 0.3345, 0.0133], ["Si", 0.1661, 0.6666, 0.0559], ["Si", 0.334, 0.0004, 0.0555], ["Si", 0.1666, 0.1664, 0.0554], ["Si", 0.3322, 0.4999, 0.0558], ["Si", 0.5, 0.8339, 0.0554], ["Si", 0.5002, 0.3335, 0.0551], ["Si", 0.6651, 0.6664, 0.0558], ["Si", 0.833, 0.0001, 0.0551], ["Si", 0.6665, 0.1667, 0.0549], ["Si", 0.8322, 0.4992, 0.0554], ["Si", 0.9996, 0.8328, 0.0551], ["Si", 0.9989, 0.3335, 0.0552], ["C", 0.1667, 0.5, 0.0694], ["C", 0.3333, 0.8333, 0.0694], ["C", 0.1667, 1.0, 0.0694], ["C", 0.3333, 0.3333, 0.0694], ["C", 0.5, 0.6667, 0.0694], ["C", 0.5, 0.1667, 0.0694], ["C", 0.6667, 0.5, 0.0694], ["C", 0.8333, 0.8333, 0.0694], ["C", 0.6667, 1.0, 0.0694], ["C", 0.8333, 0.3333, 0.0694], ["C", 0.0, 0.6667, 0.0694], ["C", 0.0, 0.1667, 0.0694], ["Si", 0.1667, 0.5, 0.1113], ["Si", 0.3333, 0.8333, 0.1113], ["Si", 0.1667, 1.0, 0.1113], ["Si", 0.3333, 0.3333, 0.1113], ["Si", 0.5, 0.6667, 0.1113], ["Si", 0.5, 0.1667, 0.1113], ["Si", 0.6667, 0.5, 0.1113], ["Si", 0.8333, 0.8333, 0.1113], ["Si", 0.6667, 1.0, 0.1113], ["Si", 0.8333, 0.3333, 0.1113], ["Si", 0.0, 0.6667, 0.1113], ["Si", 0.0, 0.1667, 0.1113], ["C", 0.1667, 0.6667, 0.1252], ["C", 0.3333, 0.0, 0.1252], ["C", 0.1667, 0.1667, 0.1252], ["C", 0.3333, 0.5, 0.1252], ["C", 0.5, 0.8333, 0.1252], ["C", 0.5, 0.3333, 0.1252], ["C", 0.6667, 0.6667, 0.1252], ["C", 0.8333, 0.0, 0.1252], ["C", 0.6667, 0.1667, 0.1252], ["C", 0.8333, 0.5, 0.1252], ["C", 0.0, 0.8333, 0.1252], ["C", 0.0, 0.3333, 0.1252], ["Si", 0.1667, 0.6667, 0.1669], ["Si", 0.3333, 0.0, 0.1669], ["Si", 0.1667, 0.1667, 0.1669], ["Si", 0.3333, 0.5, 0.1669], ["Si", 0.5, 0.8333, 0.1669], ["Si", 0.5, 0.3333, 0.1669], ["Si", 0.6667, 0.6667, 0.1669], ["Si", 0.8333, 0.0, 0.1669], ["Si", 0.6667, 0.1667, 0.1669], ["Si", 0.8333, 0.5, 0.1669], ["Si", 0.0, 0.8333, 0.1669], ["Si", 0.0, 0.3333, 0.1669], ["C", 1.0, 0.5, 0.1807], ["C", 0.1667, 0.8333, 0.1807], ["C", 0.0, 0.0, 0.1807], ["C", 0.1667, 0.3333, 0.1807], ["C", 0.3333, 0.6667, 0.1807], ["C", 0.3333, 0.1667, 0.1807], ["C", 0.5, 0.5, 0.1807], ["C", 0.6667, 0.8333, 0.1807], ["C", 0.5, 1.0, 0.1807], ["C", 0.6667, 0.3333, 0.1807], ["C", 0.8333, 0.6667, 0.1807], ["C", 0.8333, 0.1667, 0.1807], ["Si", 1.0, 0.5, 0.2225], ["Si", 0.1667, 0.8333, 0.2225], ["Si", 0.0, 0.0, 0.2225], ["Si", 0.1667, 0.3333, 0.2225], ["Si", 0.3333, 0.6667, 0.2225], ["Si", 0.3333, 0.1667, 0.2225], ["Si", 0.5, 0.5, 0.2225], ["Si", 0.6667, 0.8333, 0.2225], ["Si", 0.5, 1.0, 0.2225], ["Si", 0.6667, 0.3333, 0.2225], ["Si", 0.8333, 0.6667, 0.2225], ["Si", 0.8333, 0.1667, 0.2225], ["C", 0.1667, 0.6667, 0.2364], ["C", 0.3333, 0.0, 0.2364], ["C", 0.1667, 0.1667, 0.2364], ["C", 0.3333, 0.5, 0.2364], ["C", 0.5, 0.8333, 0.2364], ["C", 0.5, 0.3333, 0.2364], ["C", 0.6667, 0.6667, 0.2364], ["C", 0.8333, 0.0, 0.2364], ["C", 0.6667, 0.1667, 0.2364], ["C", 0.8333, 0.5, 0.2364], ["C", 0.0, 0.8333, 0.2364], ["C", 0.0, 0.3333, 0.2364], ["H", 0.1667, 0.6667, 0.2601], ["H", 0.3333, 0.0, 0.2601], ["H", 0.1667, 0.1667, 0.2601], ["H", 0.3333, 0.5, 0.2601], ["H", 0.5, 0.8333, 0.2601], ["H", 0.5, 0.3333, 0.2601], ["H", 0.6667, 0.6667, 0.2601], ["H", 0.8333, 0.0, 0.2601], ["H", 0.6667, 0.1667, 0.2601], ["H", 0.8333, 0.5, 0.2601], ["H", 0.0, 0.8333, 0.2601], ["H", 0.0, 0.3333, 0.2601], ["O", 0.3283, 0.2515, 0.7021], ["O", 0.7279, 0.1452, 0.7722], ["O", 0.4032, 0.0733, 0.7875], ["O", 0.9985, 0.4996, 0.6412], ["O", 0.999, 0.5218, 0.964], ["O", 0.6784, 0.1367, 0.9046], ["La", 0.0618, 0.186, 0.6764], ["In", 0.1698, 0.1661, 0.9381], ["O", 0.2338, 0.1713, 0.7578], ["O", 0.0023, 0.2188, 0.8749], ["O", 0.2792, 0.082, 0.8475], ["O", 0.7955, 0.6533, 0.9655], ["In", 0.7338, 0.3308, 0.7889], ["O", 0.1698, 0.6544, 0.7054], ["O", 0.3241, 0.6724, 0.965], ["O", 0.3997, 0.3666, 0.8172], ["O", 0.0795, 0.0079, 0.9034], ["In", 0.5064, 0.1866, 0.9324], ["O", 0.116, 0.4711, 0.9075], ["In", 0.9052, 0.0027, 0.8797], ["La", 0.8782, 0.3725, 0.9255], ["O", 0.4295, 0.9141, 0.8401], ["O", 0.4888, 0.497, 0.6417], ["In", 0.6805, 0.9916, 0.9356], ["La", 0.5313, 0.7656, 0.8607], ["In", 0.737, 0.5158, 0.7277], ["O", 0.1854, 0.8389, 0.9642], ["La", 0.9858, 0.7848, 0.9353], ["O", 0.6629, 0.8305, 0.6443], ["O", 0.6472, 0.2163, 0.8323], ["In", 0.2896, 0.3688, 0.7392], ["O", 0.7189, 0.8717, 0.902], ["O", 0.8848, 0.2436, 0.6992], ["O", 0.8144, 0.931, 0.7038], ["O", 0.8726, 0.5001, 0.6961], ["O", 0.3383, 0.1802, 0.642], ["O", 0.116, 0.3847, 0.763], ["O", 0.9405, 0.356, 0.8113], ["O", 0.825, 0.7069, 0.7527], ["La", 0.6423, 0.8048, 0.7507], ["La", 0.6586, 0.0086, 0.6824], ["In", 0.3145, 0.785, 0.7391], ["O", 0.0222, 0.8433, 0.691], ["O", 0.6661, 0.3309, 0.9615], ["La", 0.0335, 0.9344, 0.7384], ["O", 0.5455, 0.3009, 0.8909], ["In", 0.0173, 0.4445, 0.7241], ["O", 0.6586, 0.3373, 0.6411], ["O", 0.5516, 0.1937, 0.6976], ["O", 0.7571, 0.523, 0.8081], ["O", 0.4682, 0.4955, 0.9645], ["In", 0.1576, 0.5139, 0.8015], ["In", 0.2588, 0.151, 0.8036], ["O", 0.8464, 0.6617, 0.6417], ["In", 0.9485, 0.6608, 0.7858], ["In", 0.9456, 0.1937, 0.783], ["O", 0.8031, 0.6053, 0.9063], ["In", 0.5856, 0.0145, 0.8055], ["O", 0.0615, 0.1434, 0.815], ["O", 0.2792, 0.9541, 0.7278], ["O", 0.0701, 0.8867, 0.7916], ["O", 0.5017, 0.9973, 0.9614], ["O", 0.1514, 0.3249, 0.9642], ["In", 0.0344, 0.6725, 0.6708], ["O", 0.1701, 0.8302, 0.6401], ["In", 0.5127, 0.3565, 0.672], ["O", 0.9876, 0.9932, 0.6421], ["La", 0.3806, 0.5903, 0.6776], ["O", 0.0038, 0.9986, 0.963], ["La", 0.3106, 0.0033, 0.675], ["O", 0.3369, 0.1642, 0.9627], ["O", 0.6593, 0.8257, 0.9632], ["O", 0.5266, 0.5599, 0.8723], ["La", 0.278, 0.3412, 0.8642], ["O", 0.2588, 0.5512, 0.8416], ["In", 0.1146, 0.584, 0.8706], ["O", 0.1345, 0.7488, 0.8992], ["O", 0.8865, 0.4761, 0.7561], ["O", 0.6565, 0.7401, 0.8053], ["O", 0.9144, 0.8447, 0.8535], ["O", 0.4557, 0.8401, 0.7762], ["In", 0.8215, 0.3363, 0.6655], ["O", 0.8898, 0.4319, 0.8714], ["In", 0.2786, 0.5048, 0.9359], ["La", 0.7113, 0.5011, 0.8623], ["O", 0.1738, 0.3493, 0.6415], ["O", 0.8759, 0.9856, 0.7681], ["O", 0.63, 0.568, 0.6949], ["O", 0.4607, 0.5552, 0.7551], ["O", 0.8318, 0.1683, 0.9619], ["In", 0.8117, 0.7907, 0.671], ["O", 0.8339, 0.1667, 0.6419], ["O", 0.4148, 0.7141, 0.9085], ["O", 0.3258, 0.677, 0.6403], ["O", 0.1843, 0.4072, 0.705], ["O", 0.4864, 0.8121, 0.7103], ["In", 0.4303, 0.1645, 0.7406], ["O", 0.1007, 0.7189, 0.8361], ["O", 0.309, 0.347, 0.9136], ["O", 0.7523, 0.0097, 0.835], ["O", 0.1616, 0.6837, 0.7766], ["In", 0.5633, 0.5213, 0.7921], ["In", 0.8431, 0.2356, 0.8519], ["In", 0.8807, 0.9126, 0.8125], ["O", 0.4995, 0.0037, 0.6432], ["In", 0.2657, 0.8656, 0.8068], ["O", 0.3676, 0.0075, 0.9064], ["La", 0.6136, 0.6236, 0.9264], ["In", 0.4818, 0.1088, 0.8669], ["O", 0.5848, 0.364, 0.7593], ["In", 0.1261, 0.8916, 0.8682], ["In", 0.3219, 0.8215, 0.9313]]}, "structure_after_r2scan": {"lattice_angstrom": [[9.228, 5.328, 0.0], [-9.228, 5.328, 0.0], [0.0, 0.0, 45.263]], "sites_fractional": [["Si", 0.0039, 0.501, 0.6044], ["Si", 0.1692, 0.8331, 0.6042], ["Si", 0.0028, 0.0012, 0.6048], ["Si", 0.1718, 0.3386, 0.6054], ["Si", 0.334, 0.6698, 0.605], ["Si", 0.336, 0.1685, 0.6055], ["Si", 0.5016, 0.4999, 0.6058], ["Si", 0.6686, 0.8325, 0.6073], ["Si", 0.5037, 0.0002, 0.6071], ["Si", 0.6674, 0.3337, 0.6049], ["Si", 0.8377, 0.6655, 0.6059], ["Si", 0.8359, 0.1663, 0.6051], ["C", 0.1675, 0.6669, 0.5906], ["C", 0.3371, 0.0014, 0.5922], ["C", 0.1694, 0.1688, 0.5919], ["C", 0.3373, 0.5036, 0.5915], ["C", 0.504, 0.8351, 0.5924], ["C", 0.5018, 0.3342, 0.5916], ["C", 0.6699, 0.667, 0.5929], ["C", 0.834, 0.999, 0.592], ["C", 0.6687, 0.1672, 0.5921], ["C", 0.8353, 0.4994, 0.5916], ["C", 0.0019, 0.8338, 0.5915], ["C", 0.0022, 0.3334, 0.5916], ["Si", 0.1666, 0.6664, 0.5494], ["Si", 0.3343, 0.0003, 0.5501], ["Si", 0.1672, 0.1671, 0.55], ["Si", 0.3342, 0.5007, 0.5499], ["Si", 0.5011, 0.8338, 0.5504], ["Si", 0.5001, 0.3334, 0.5498], ["Si", 0.6671, 0.667, 0.5504], ["Si", 0.8328, 0.9994, 0.5501], ["Si", 0.6667, 0.1664, 0.5501], ["Si", 0.8335, 0.4999, 0.5498], ["Si", 0.0, 0.8332, 0.5498], ["Si", 0.0003, 0.3332, 0.5498], ["C", 0.1667, 0.5, 0.536], ["C", 0.3333, 0.8333, 0.536], ["C", 0.1667, 1.0, 0.536], ["C", 0.3333, 0.3333, 0.536], ["C", 0.5, 0.6667, 0.536], ["C", 0.5, 0.1667, 0.536], ["C", 0.6667, 0.5, 0.536], ["C", 0.8333, 0.8333, 0.536], ["C", 0.6667, 1.0, 0.536], ["C", 0.8333, 0.3333, 0.536], ["C", 0.0, 0.6667, 0.536], ["C", 0.0, 0.1667, 0.536], ["Si", 0.1667, 0.5, 0.4942], ["Si", 0.3333, 0.8333, 0.4942], ["Si", 0.1667, 1.0, 0.4942], ["Si", 0.3333, 0.3333, 0.4942], ["Si", 0.5, 0.6667, 0.4942], ["Si", 0.5, 0.1667, 0.4942], ["Si", 0.6667, 0.5, 0.4942], ["Si", 0.8333, 0.8333, 0.4942], ["Si", 0.6667, 1.0, 0.4942], ["Si", 0.8333, 0.3333, 0.4942], ["Si", 0.0, 0.6667, 0.4942], ["Si", 0.0, 0.1667, 0.4942], ["C", 0.1667, 0.6667, 0.4803], ["C", 0.3333, 0.0, 0.4803], ["C", 0.1667, 0.1667, 0.4803], ["C", 0.3333, 0.5, 0.4803], ["C", 0.5, 0.8333, 0.4803], ["C", 0.5, 0.3333, 0.4803], ["C", 0.6667, 0.6667, 0.4803], ["C", 0.8333, 0.0, 0.4803], ["C", 0.6667, 0.1667, 0.4803], ["C", 0.8333, 0.5, 0.4803], ["C", 0.0, 0.8333, 0.4803], ["C", 0.0, 0.3333, 0.4803], ["Si", 0.1667, 0.6667, 0.4386], ["Si", 0.3333, 0.0, 0.4386], ["Si", 0.1667, 0.1667, 0.4386], ["Si", 0.3333, 0.5, 0.4386], ["Si", 0.5, 0.8333, 0.4386], ["Si", 0.5, 0.3333, 0.4386], ["Si", 0.6667, 0.6667, 0.4386], ["Si", 0.8333, 0.0, 0.4386], ["Si", 0.6667, 0.1667, 0.4386], ["Si", 0.8333, 0.5, 0.4386], ["Si", 0.0, 0.8333, 0.4386], ["Si", 0.0, 0.3333, 0.4386], ["C", 1.0, 0.5, 0.4248], ["C", 0.1667, 0.8333, 0.4248], ["C", 0.0, 0.0, 0.4248], ["C", 0.1667, 0.3333, 0.4248], ["C", 0.3333, 0.6667, 0.4248], ["C", 0.3333, 0.1667, 0.4248], ["C", 0.5, 0.5, 0.4248], ["C", 0.6667, 0.8333, 0.4248], ["C", 0.5, 1.0, 0.4248], ["C", 0.6667, 0.3333, 0.4248], ["C", 0.8333, 0.6667, 0.4248], ["C", 0.8333, 0.1667, 0.4248], ["Si", 1.0, 0.5, 0.3829], ["Si", 0.1667, 0.8333, 0.3829], ["Si", 0.0, 0.0, 0.3829], ["Si", 0.1667, 0.3333, 0.3829], ["Si", 0.3333, 0.6667, 0.3829], ["Si", 0.3333, 0.1667, 0.3829], ["Si", 0.5, 0.5, 0.3829], ["Si", 0.6667, 0.8333, 0.3829], ["Si", 0.5, 1.0, 0.3829], ["Si", 0.6667, 0.3333, 0.3829], ["Si", 0.8333, 0.6667, 0.3829], ["Si", 0.8333, 0.1667, 0.3829], ["C", 0.1667, 0.6667, 0.369], ["C", 0.3333, 0.0, 0.369], ["C", 0.1667, 0.1667, 0.369], ["C", 0.3333, 0.5, 0.369], ["C", 0.5, 0.8333, 0.369], ["C", 0.5, 0.3333, 0.369], ["C", 0.6667, 0.6667, 0.369], ["C", 0.8333, 0.0, 0.369], ["C", 0.6667, 0.1667, 0.369], ["C", 0.8333, 0.5, 0.369], ["C", 0.0, 0.8333, 0.369], ["C", 0.0, 0.3333, 0.369], ["H", 0.1667, 0.6667, 0.3454], ["H", 0.3333, 0.0, 0.3454], ["H", 0.1667, 0.1667, 0.3454], ["H", 0.3333, 0.5, 0.3454], ["H", 0.5, 0.8333, 0.3454], ["H", 0.5, 0.3333, 0.3454], ["H", 0.6667, 0.6667, 0.3454], ["H", 0.8333, 0.0, 0.3454], ["H", 0.6667, 0.1667, 0.3454], ["H", 0.8333, 0.5, 0.3454], ["H", 0.0, 0.8333, 0.3454], ["H", 0.0, 0.3333, 0.3454], ["Si", 0.9988, 0.505, 0.9996], ["Si", 0.1725, 0.834, 0.0007], ["Si", 0.9981, 0.9977, 0.9992], ["Si", 0.1623, 0.3311, 0.0007], ["Si", 0.3296, 0.6658, 0.0014], ["Si", 0.3338, 0.1656, 0.0004], ["Si", 0.4928, 0.4985, 0.0008], ["Si", 0.6634, 0.8295, 0.9994], ["Si", 0.5021, 0.9995, 0.9987], ["Si", 0.6655, 0.3334, 0.9985], ["Si", 0.8247, 0.6622, 0.0013], ["Si", 0.8329, 0.1667, 0.998], ["C", 0.1655, 0.6668, 0.0149], ["C", 0.337, 0.0015, 0.0138], ["C", 0.1653, 0.1646, 0.0135], ["C", 0.3278, 0.4982, 0.0146], ["C", 0.499, 0.8333, 0.0134], ["C", 0.4993, 0.3333, 0.0133], ["C", 0.6608, 0.6648, 0.0147], ["C", 0.8317, 0.9991, 0.0126], ["C", 0.6666, 0.1666, 0.0125], ["C", 0.8297, 0.498, 0.0139], ["C", 0.9994, 0.8311, 0.0128], ["C", 0.9968, 0.3339, 0.0129], ["Si", 0.1661, 0.6664, 0.056], ["Si", 0.3346, 0.0003, 0.0556], ["Si", 0.1664, 0.1661, 0.0554], ["Si", 0.3321, 0.4997, 0.0559], ["Si", 0.5, 0.8338, 0.0554], ["Si", 0.5003, 0.3334, 0.0553], ["Si", 0.6653, 0.6664, 0.0559], ["Si", 0.833, 0.9999, 0.0549], ["Si", 0.6667, 0.1666, 0.0549], ["Si", 0.8323, 0.499, 0.0554], ["Si", 0.0, 0.8329, 0.0552], ["Si", 0.999, 0.3334, 0.0551], ["C", 0.1667, 0.5, 0.0694], ["C", 0.3333, 0.8333, 0.0694], ["C", 0.1667, 1.0, 0.0694], ["C", 0.3333, 0.3333, 0.0694], ["C", 0.5, 0.6667, 0.0694], ["C", 0.5, 0.1667, 0.0694], ["C", 0.6667, 0.5, 0.0694], ["C", 0.8333, 0.8333, 0.0694], ["C", 0.6667, 1.0, 0.0694], ["C", 0.8333, 0.3333, 0.0694], ["C", 0.0, 0.6667, 0.0694], ["C", 0.0, 0.1667, 0.0694], ["Si", 0.1667, 0.5, 0.1113], ["Si", 0.3333, 0.8333, 0.1113], ["Si", 0.1667, 1.0, 0.1113], ["Si", 0.3333, 0.3333, 0.1113], ["Si", 0.5, 0.6667, 0.1113], ["Si", 0.5, 0.1667, 0.1113], ["Si", 0.6667, 0.5, 0.1113], ["Si", 0.8333, 0.8333, 0.1113], ["Si", 0.6667, 1.0, 0.1113], ["Si", 0.8333, 0.3333, 0.1113], ["Si", 0.0, 0.6667, 0.1113], ["Si", 0.0, 0.1667, 0.1113], ["C", 0.1667, 0.6667, 0.1252], ["C", 0.3333, 0.0, 0.1252], ["C", 0.1667, 0.1667, 0.1252], ["C", 0.3333, 0.5, 0.1252], ["C", 0.5, 0.8333, 0.1252], ["C", 0.5, 0.3333, 0.1252], ["C", 0.6667, 0.6667, 0.1252], ["C", 0.8333, 0.0, 0.1252], ["C", 0.6667, 0.1667, 0.1252], ["C", 0.8333, 0.5, 0.1252], ["C", 0.0, 0.8333, 0.1252], ["C", 0.0, 0.3333, 0.1252], ["Si", 0.1667, 0.6667, 0.1669], ["Si", 0.3333, 0.0, 0.1669], ["Si", 0.1667, 0.1667, 0.1669], ["Si", 0.3333, 0.5, 0.1669], ["Si", 0.5, 0.8333, 0.1669], ["Si", 0.5, 0.3333, 0.1669], ["Si", 0.6667, 0.6667, 0.1669], ["Si", 0.8333, 0.0, 0.1669], ["Si", 0.6667, 0.1667, 0.1669], ["Si", 0.8333, 0.5, 0.1669], ["Si", 0.0, 0.8333, 0.1669], ["Si", 0.0, 0.3333, 0.1669], ["C", 1.0, 0.5, 0.1807], ["C", 0.1667, 0.8333, 0.1807], ["C", 0.0, 0.0, 0.1807], ["C", 0.1667, 0.3333, 0.1807], ["C", 0.3333, 0.6667, 0.1807], ["C", 0.3333, 0.1667, 0.1807], ["C", 0.5, 0.5, 0.1807], ["C", 0.6667, 0.8333, 0.1807], ["C", 0.5, 1.0, 0.1807], ["C", 0.6667, 0.3333, 0.1807], ["C", 0.8333, 0.6667, 0.1807], ["C", 0.8333, 0.1667, 0.1807], ["Si", 1.0, 0.5, 0.2225], ["Si", 0.1667, 0.8333, 0.2225], ["Si", 0.0, 0.0, 0.2225], ["Si", 0.1667, 0.3333, 0.2225], ["Si", 0.3333, 0.6667, 0.2225], ["Si", 0.3333, 0.1667, 0.2225], ["Si", 0.5, 0.5, 0.2225], ["Si", 0.6667, 0.8333, 0.2225], ["Si", 0.5, 1.0, 0.2225], ["Si", 0.6667, 0.3333, 0.2225], ["Si", 0.8333, 0.6667, 0.2225], ["Si", 0.8333, 0.1667, 0.2225], ["C", 0.1667, 0.6667, 0.2364], ["C", 0.3333, 0.0, 0.2364], ["C", 0.1667, 0.1667, 0.2364], ["C", 0.3333, 0.5, 0.2364], ["C", 0.5, 0.8333, 0.2364], ["C", 0.5, 0.3333, 0.2364], ["C", 0.6667, 0.6667, 0.2364], ["C", 0.8333, 0.0, 0.2364], ["C", 0.6667, 0.1667, 0.2364], ["C", 0.8333, 0.5, 0.2364], ["C", 0.0, 0.8333, 0.2364], ["C", 0.0, 0.3333, 0.2364], ["H", 0.1667, 0.6667, 0.2601], ["H", 0.3333, 0.0, 0.2601], ["H", 0.1667, 0.1667, 0.2601], ["H", 0.3333, 0.5, 0.2601], ["H", 0.5, 0.8333, 0.2601], ["H", 0.5, 0.3333, 0.2601], ["H", 0.6667, 0.6667, 0.2601], ["H", 0.8333, 0.0, 0.2601], ["H", 0.6667, 0.1667, 0.2601], ["H", 0.8333, 0.5, 0.2601], ["H", 0.0, 0.8333, 0.2601], ["H", 0.0, 0.3333, 0.2601], ["O", 0.3151, 0.2099, 0.7001], ["O", 0.7756, 0.1437, 0.7734], ["O", 0.4453, 0.0589, 0.7884], ["O", 0.0058, 0.5005, 0.641], ["O", 0.9985, 0.5228, 0.964], ["O", 0.7204, 0.1079, 0.8954], ["La", 0.0916, 0.1918, 0.6766], ["In", 0.1702, 0.1652, 0.9385], ["O", 0.295, 0.1781, 0.7591], ["O", 0.0463, 0.2087, 0.874], ["O", 0.3254, 0.0585, 0.846], ["O", 0.8044, 0.6569, 0.9658], ["In", 0.7848, 0.3283, 0.791], ["O", 0.1944, 0.6528, 0.7066], ["O", 0.3238, 0.6655, 0.9652], ["O", 0.4623, 0.3597, 0.8224], ["O", 0.1107, 0.0071, 0.9045], ["In", 0.4962, 0.1809, 0.9344], ["O", 0.125, 0.4516, 0.9096], ["In", 0.9332, 0.9909, 0.879], ["La", 0.8802, 0.3777, 0.9257], ["O", 0.4779, 0.9042, 0.84], ["O", 0.4994, 0.4946, 0.6422], ["In", 0.7049, 0.9858, 0.934], ["La", 0.5662, 0.7578, 0.862], ["In", 0.7547, 0.4977, 0.728], ["O", 0.1946, 0.8413, 0.9647], ["La", 0.9982, 0.7808, 0.9358], ["O", 0.6731, 0.8309, 0.6445], ["O", 0.6884, 0.2072, 0.8324], ["In", 0.3423, 0.369, 0.7371], ["O", 0.7549, 0.8556, 0.904], ["O", 0.9159, 0.2509, 0.6984], ["O", 0.8409, 0.9345, 0.7031], ["O", 0.8928, 0.502, 0.696], ["O", 0.342, 0.1744, 0.642], ["O", 0.1573, 0.3745, 0.7632], ["O", 0.9874, 0.3498, 0.813], ["O", 0.8648, 0.6999, 0.7497], ["La", 0.6818, 0.7933, 0.7496], ["La", 0.6799, 0.011, 0.6822], ["In", 0.3507, 0.7786, 0.7406], ["O", 0.0536, 0.852, 0.6911], ["O", 0.6645, 0.331, 0.9617], ["La", 0.0791, 0.9426, 0.7388], ["O", 0.5893, 0.2897, 0.8936], ["In", 0.0541, 0.4392, 0.7241], ["O", 0.6657, 0.3346, 0.6418], ["O", 0.5775, 0.1885, 0.6995], ["O", 0.8098, 0.5237, 0.8085], ["O", 0.4725, 0.496, 0.9651], ["In", 0.2041, 0.5049, 0.8018], ["In", 0.3164, 0.156, 0.8047], ["O", 0.8506, 0.6616, 0.6424], ["In", 0.9898, 0.654, 0.7821], ["In", 0.9902, 0.1867, 0.7852], ["O", 0.8237, 0.5786, 0.9087], ["In", 0.6277, 0.0056, 0.805], ["O", 0.1143, 0.1366, 0.8151], ["O", 0.3131, 0.9453, 0.7291], ["O", 0.1056, 0.8743, 0.7913], ["O", 0.5102, 0.9999, 0.9609], ["O", 0.1571, 0.3238, 0.9643], ["In", 0.0562, 0.6709, 0.6715], ["O", 0.1748, 0.832, 0.6403], ["In", 0.5122, 0.3416, 0.6714], ["O", 0.0025, 0.0024, 0.6411], ["La", 0.4058, 0.6006, 0.6759], ["O", 0.0031, 0.9959, 0.9627], ["La", 0.3267, 0.9985, 0.6755], ["O", 0.334, 0.16, 0.9636], ["O", 0.6578, 0.8199, 0.9631], ["O", 0.5601, 0.5518, 0.8743], ["La", 0.3099, 0.3334, 0.8655], ["O", 0.2952, 0.5397, 0.8433], ["In", 0.1479, 0.5756, 0.8732], ["O", 0.1526, 0.7343, 0.9034], ["O", 0.9257, 0.4673, 0.7557], ["O", 0.7038, 0.7324, 0.8067], ["O", 0.9575, 0.8361, 0.8552], ["O", 0.5143, 0.8406, 0.7733], ["In", 0.8348, 0.3374, 0.6656], ["O", 0.92, 0.4264, 0.8712], ["In", 0.2965, 0.5013, 0.9367], ["La", 0.7453, 0.4954, 0.8622], ["O", 0.1805, 0.3509, 0.6413], ["O", 0.9164, 0.9783, 0.7688], ["O", 0.5935, 0.5099, 0.7029], ["O", 0.49, 0.5462, 0.761], ["O", 0.8325, 0.1677, 0.9612], ["In", 0.858, 0.8235, 0.6674], ["O", 0.8366, 0.1651, 0.6419], ["O", 0.433, 0.7063, 0.9084], ["O", 0.327, 0.6777, 0.6406], ["O", 0.2289, 0.4143, 0.7057], ["O", 0.518, 0.8066, 0.7103], ["In", 0.4746, 0.1496, 0.7435], ["O", 0.1499, 0.7216, 0.8415], ["O", 0.3365, 0.3412, 0.9151], ["O", 0.8016, 0.0034, 0.835], ["O", 0.2104, 0.6818, 0.7798], ["In", 0.6079, 0.5147, 0.7941], ["In", 0.8797, 0.2268, 0.8544], ["In", 0.9268, 0.9019, 0.8132], ["O", 0.5097, 0.0025, 0.6436], ["In", 0.2984, 0.8651, 0.8115], ["O", 0.3921, 0.9992, 0.9053], ["La", 0.6293, 0.6041, 0.9276], ["In", 0.534, 0.099, 0.8686], ["O", 0.6258, 0.3527, 0.7623], ["In", 0.1722, 0.8923, 0.8727], ["In", 0.3386, 0.8167, 0.9329]]}, "definitions": "The barrier for holes is the channel's valence edge less the insulator's, and that for electrons is the insulator's conduction edge less the channel's. By our own rule, the glass's valence edge passes over one filled level for every 20 anions, which in oxides usually puts it 0.2 to 0.7 eV under the highest, and with nitrogen can put it further. Its conduction edge passes over up to as many empty levels that are spread over fewer than ten atoms.", "run_times": ["r²SCAN and HSE06 on the channel's crystal (8 atoms): 8 s on 16 vCPUs (Intel Xeon).", "melt, quench and vibrations of the glass with PET-MAD, 6 runs (110 atoms): 1,729 to 2,575 s each on 4 vCPUs (AMD EPYC).", "r²SCAN relaxation of the glass in the DFT code, 6 runs (110 atoms): 214 to 796 s each on 16 vCPUs (AMD EPYC, Intel Xeon).", "levels of the glass in the DFT code, once with HSE06 and twice with dielectric-dependent PBE0, 6 runs (110 atoms): 312 to 891 s each on 16 vCPUs (AMD EPYC, Intel Xeon).", "melt and quench of the insulator on the channel with PET-MAD, 10 runs (280 atoms): 978 to 2,287 s each on 16 vCPUs (AMD EPYC).", "r²SCAN relaxation of the stack in the DFT code, 10 runs (376 atoms): 266 to 1,070 s each on 16 vCPUs (AMD EPYC, Intel Xeon)."]}